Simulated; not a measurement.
{"formula": "YHfPd4Al2", "space_group": "P-6m2", "property": "electric field gradients and quadrupole couplings", "method": {"name": "r²SCAN", "program": "our DFT code", "known_error": "In our tests on 74 crystals, 83 quadrupole couplings of various elements lay typically 10% from the measured ones, and within 25% four times in five, though small ones can be far off."}, "notes": ["The gradients are for atoms at rest. Vzz is the tensor's principal value of largest size. A coupling is the size of eQVzz/h, for the isotope's tabulated quadrupole moment Q (Stone, IAEA, INDC(NDS)-0833, 2021). A site's number counts its element's sites in the structure's order.", "Spin–orbit coupling is left out, which can move the gradients at and beside Hf. In our tests it moved some heavy elements' by next to nothing, and Bi's in Bi₂Se₃ by over half."], "caution": "Some of these results are doubtful; see the notes after them.", "structure": {"cell": {"a": 4.301, "c": 8.879}, "sites": [["Y", "1a", 0, 0, 0], ["Hf", "1d", "1/3", "2/3", 0.5], ["Pd", "2g", 0, 0, 0.344], ["Pd", "2h", "1/3", "2/3", 0.1798], ["Al", "2i", "2/3", "1/3", 0.2626]], "relaxed_in": "r²SCAN", "starting_structure": "a calculated one from the Open Quantum Materials Database"}, "values": {"sites": {"Y": {"Vzz_1e21_V_per_m2": -5.85, "asymmetry": 0.0}, "Hf": {"Vzz_1e21_V_per_m2": -17.1, "asymmetry": 0.0, "isotope": "177Hf", "quadrupole_coupling_size_MHz": 1389, "highest_NQR_line_MHz": 298}, "Pd1": {"Vzz_1e21_V_per_m2": -5.01, "asymmetry": 0.0, "isotope": "105Pd", "quadrupole_coupling_size_MHz": 80.0, "highest_NQR_line_MHz": 24.0}, "Pd2": {"Vzz_1e21_V_per_m2": null}, "Al": {"Vzz_1e21_V_per_m2": 3.56, "asymmetry": 0.0, "Vzz_axis": "along c", "isotope": "27Al", "quadrupole_coupling_size_MHz": 12.6, "highest_NQR_line_MHz": 3.78}}}, "ground_state": {"method": "r²SCAN", "program": "our DFT code", "energy_above_hull_meV_per_atom": 11, "magnetic_order": "none"}, "notes_on_the_results": {"notes": ["In 10²¹ V/m², Vzz comes out as −0.3 (asymmetry 0.00) at Pd2. That isn't given as a value, since it changes much with the k-points.", "By Löwdin's projections, Al's p orbital along the axis of Vzz holds 0.70 electrons, and the two across it 0.85 each on average. These counts move charge from anions to cations, so they compare only between sites with like neighbours, and to about 0.03 electron. In our tests an imbalance of under 0.2 electron followed the gradient poorly.", "The gradient at Pd1 is what is left of large parts that cancel. In our repeats of gradients over 0.3 × 10²¹ V/m² that passed our other checks, our DFT code's and VASP's sizes differed by over a quarter at 3 of 36 sites of Pd and 12 of 55 of Pt.", "At Y, Hf and Pd1, a coarser mesh of k-points may change the gradient by up to a quarter, or by 0.04 × 10²¹ V/m² where it is small."]}, "run_times": {"this_property": ["Our DFT code, r²SCAN single point with electric field gradients (8 atoms, 3,610 k-points): 15 s on 16 vCPUs (AMD EPYC).", "Our DFT code, r²SCAN single point with electric field gradients (8 atoms, 1,575 k-points): 35 s on 4 vCPUs (AMD EPYC).", "Our DFT code, r²SCAN single point (8 atoms, 864 k-points): 35 s on 4 vCPUs (AMD EPYC).", "Together these used 8.7 vCPU-minutes."]}}